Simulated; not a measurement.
{"formula": "Sn(SO4)2", "space_group": "P2_1/c", "property": "band gap under pressure", "method": {"name": "r²SCAN, from cells of slightly less and more volume with the shape and atoms relaxed, at 0 K", "program": "dft", "known_error": "In our tests of r²SCAN on nine mostly stiff crystals without moments, the gap's dE/d ln V was on average 1.0 eV from the measured one and its dE/dP 7 meV per GPa, though a soft crystal's error per GPa can be many times that."}, "notes": ["The slopes leave out spin–orbit coupling, which can change them.", "The remaining notes are on the crystal's structure and ground state.", "The gap in r²SCAN is typically 20 to 30% too narrow, by our tests."], "caution": "Some of these results are doubtful; see the notes after them.", "structure": {"cell": {"a": 5.067, "b": 10.72, "c": 10.722, "beta": 92.04}, "sites": [["Sn", "2a", 0, 0, 0], ["Sn", "2d", 0.5, 0, 0.5], ["S", "4e", 0.0117, 0.1883, 0.4685], ["S", "4e", 0.4847, 0.0398, 0.8031], ["O", "4e", 0.0023, 0.6772, 0.163], ["O", "4e", 0.0626, 0.6867, 0.4813], ["O", "4e", 0.1665, 0.6007, 0.9633], ["O", "4e", 0.204, 0.0237, 0.8422], ["O", "4e", 0.2839, 0.161, 0.5245], ["O", "4e", 0.3442, 0.0305, 0.103], ["O", "4e", 0.4442, 0.6668, 0.7107], ["O", "4e", 0.4972, 0.5365, 0.1864]], "relaxed_in": "r²SCAN", "starting_structure": "a calculated one from the Open Quantum Materials Database"}, "values": {"gap_slope_with_pressure_meV_per_GPa": null, "gap_slope_with_log_volume_eV": null, "least_direct_gap_slope_with_log_volume_eV": -7.85, "hydrostatic_bulk_modulus_GPa": 52.6}, "ground_state": {"method": "r²SCAN", "program": "dft", "energy_above_hull_meV_per_atom": 0, "band_gap_eV": 3.74, "band_gap_with_spin_orbit_eV": 3.75, "magnetic_order": "none"}, "notes_on_the_results": {"notes": ["With 2% less and more volume (steps of 0.02 in ln V), and the shape and atoms relaxed, the pressure changes by +1.08 and −1.02 GPa, which is a bulk modulus of 52.6 GPa. Each 1% of volume changes a by 0.29%, b by 0.37% and c by 0.33%, and the angles too.", "The r²SCAN gap changes by +157 meV when squeezed and by −174 meV when stretched. Those make no single slope, as the top of the valence bands moves to another k-point when stretched. The squeezed side alone gives a dE/d ln V of −7.83 eV and the stretched side −8.71, and neither counts as a result.", "The least direct gap changes by +150 meV when squeezed and by −164 meV when stretched, so its dE/d ln V is −7.85 eV and its dE/dP is 149.4 meV per GPa."]}, "run_times": {"this_property": ["r²SCAN relaxation in a fixed cell, 7 runs (44 atoms, 72 k-points): from 19 s (1 step) to 92 s (5 steps) on 16 vCPUs, summing to 7.3 min.", "r²SCAN single point with band energies, 3 runs (44 atoms, 20 k-points): from 10 s (bands at 18 k-points) to 30 s (bands at 74 k-points) on 16 vCPUs (AMD EPYC), summing to 50 s.", "Together these used 2.2 vCPU-hours."]}}